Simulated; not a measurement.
{"material": "Cu(111) on TaSi₂(11−21) (C40 structure)", "family": "metal films on silicides and a germanide", "design": {"metal": "Cu(111)", "substrate": "TaSi2(11-21)"}, "interface": "Cu(111) on TaSi₂(11−21) (C40 structure)", "metal_structure": "fcc", "model": "A clean film on a clean face, at 0 K. It is strained to a common cell with at least six of its atoms to a layer, and never to a smaller one or a multiple of that, even where the two lattices match, so it usually meets the face at many different sites. The work of adhesion is the work to part them, or twice the metal's surface energy if that is less. The contact angle follows from it by the Young–Dupré equation.", "method": "r²SCAN+rVV10 with PAW at 450 eV, in the DFT code. The learned potential PET-MAD searched for the face's reconstruction and the film's placing, and DFT relaxed the lowest that it found, with the ceramic's lower half held and the film's outer layers rigid. There is no dipole correction. Each material's crystal and surface energy, and an insulator's band edges, were calculated once beforehand, and aren't among this design's timed runs.", "check_against_measurements": {"summary": "No measurement of wetting was found for these crystals, so the values are unchecked. On insulating oxides and halides, the same method's changes were 0.73 J/m² off, against 0.84 for predicting none.", "properties": {}}, "warnings": ["To fit the cell, the film is strained by over 7% in one direction, far more than a thick film would hold. The work to part is that strained film's, while the metal's surface energy, which sets the contact angle and caps the work of adhesion, is the unstrained one."], "work_of_adhesion_J_per_m2": 3.26, "work_to_part_J_per_m2": 3.26, "work_to_part_before_sides_relax_J_per_m2": 3.46, "work_to_part_by_PET_MAD_J_per_m2": 2.82, "given_back_as_sides_relax_J_per_m2": {"film": 0.15, "ceramic": 0.06}, "contact_angle_degrees": 41, "metal_surface_energy_J_per_m2": 1.85, "ceramic_surface_energy_mean_of_both_faces_J_per_m2": 2.35, "first_layer_above_highest_ceramic_atom_angstrom": 1.85, "first_layer_to_nearest_ceramic_atom": {"Cu–Si": {"least_angstrom": 2.27, "mean_angstrom": 2.52, "film_atoms": 21, "film_atoms_near_the_least": 14, "near_means_within_angstrom": 0.35}, "Cu–Ta": {"least_angstrom": 2.54, "mean_angstrom": 2.95, "film_atoms": 21, "film_atoms_near_the_least": 12, "near_means_within_angstrom": 0.35}}, "in_the_top_angstrom_of_a_cell_of_the_bare_face": "6 Si and 3 Ta", "area_angstrom2": 115.2, "film_principal_strains": [0.0814, -0.0763], "angle_as_laid_between_film_shortest_in_plane_bond_and_face_shortest_repeat_degrees": 0.0, "k_mesh": [3, 2, 1], "crystals": ["TaSi₂ is indexed in P6422, with a = 4.767 Å, c = 6.556 Å, as DFT relaxed it. It started from the Crystallography Open Database's entry 1532207, which PET-MAD relaxed first."], "structure_relaxed_by_PET_MAD": {"cell_angstrom": [[8.105, 0.0, 0.0], [-0.304, 14.21, 0.0], [0.0, 0.0, 26.5]], "elements": ["Si", "Si", "Ta", "Ta", "Si", "Si", "Ta", "Ta", "Si", "Si", "Si", "Si", "Si", "Si", "Ta", "Ta", "Si", "Si", "Si", "Si", "Ta", "Ta", "Si", "Si", "Ta", "Ta", "Si", "Si", "Si", "Si", "Si", "Si", "Ta", "Ta", "Si", "Si", "Si", "Si", "Ta", "Ta", "Si", "Si", "Ta", "Ta", "Si", "Si", "Si", "Si", "Si", "Si", "Ta", "Ta", "Si", "Si", "Si", "Si", "Ta", "Ta", "Si", "Si", "Ta", "Ta", "Si", "Si", "Si", "Si", "Si", "Si", "Ta", "Ta", "Si", "Si", "Cu", "Cu", "Cu", "Cu", "Cu", "Cu", "Cu", "Cu", "Cu", "Cu", "Cu", "Cu", "Cu", "Cu", "Cu", "Cu", "Cu", "Cu", "Cu", "Cu", "Cu", "Cu", "Cu", "Cu", "Cu", "Cu", "Cu", "Cu", "Cu", "Cu", "Cu", "Cu", "Cu", "Cu", "Cu", "Cu", "Cu", "Cu", "Cu", "Cu", "Cu", "Cu", "Cu", "Cu", "Cu", "Cu", "Cu", "Cu", "Cu", "Cu", "Cu", "Cu", "Cu", "Cu", "Cu", "Cu", "Cu", "Cu", "Cu", "Cu", "Cu", "Cu", "Cu", "Cu", "Cu", "Cu", "Cu", "Cu", "Cu", "Cu", "Cu", "Cu", "Cu", "Cu", "Cu", "Cu", "Cu", "Cu", "Cu", "Cu", "Cu", "Cu", "Cu", "Cu"], "positions_angstrom": [[6.675, 4.74, 5.5], [2.47, 11.846, 5.5], [0.03, 2.428, 5.718], [3.931, 9.533, 5.718], [1.453, 0.162, 5.658], [5.353, 7.267, 5.658], [1.06, 5.326, 5.982], [4.961, 12.43, 5.982], [3.996, 0.518, 5.812], [7.897, 7.623, 5.812], [2.499, 3.129, 5.872], [6.399, 10.234, 5.872], [5.675, 2.537, 6.167], [1.47, 9.642, 6.167], [4.274, 4.926, 6.389], [0.069, 12.031, 6.389], [7.098, 0.098, 6.205], [2.894, 7.203, 6.205], [1.434, 1.582, 7.733], [5.334, 8.687, 7.733], [6.715, 6.362, 7.795], [2.51, 13.466, 7.795], [-0.016, 4.035, 7.862], [3.884, 11.14, 7.862], [3.928, 2.273, 8.046], [7.829, 9.378, 8.046], [1.133, 6.946, 8.087], [5.033, 14.051, 8.087], [2.431, 4.708, 8.165], [6.332, 11.813, 8.165], [4.202, 6.522, 8.469], [-0.003, 13.627, 8.469], [7.039, 1.767, 8.523], [2.834, 8.872, 8.523], [5.671, 4.117, 8.577], [1.466, 11.222, 8.577], [0.01, 5.58, 9.972], [3.92, 12.69, 9.972], [1.404, 3.245, 10.089], [5.319, 10.333, 10.06], [2.822, 0.938, 10.061], [6.74, 8.025, 10.044], [2.47, 6.22, 10.451], [6.366, 13.336, 10.439], [3.917, 3.809, 10.417], [7.825, 10.919, 10.385], [5.24, 1.551, 10.351], [1.054, 8.668, 10.35], [6.98, 3.4, 10.652], [2.802, 10.508, 10.651], [5.634, 5.742, 10.73], [1.449, 12.841, 10.733], [0.36, 0.954, 10.756], [4.278, 8.049, 10.752], [2.846, 2.411, 12.346], [6.777, 9.516, 12.262], [4.193, 0.117, 12.239], [0.033, 7.223, 12.218], [1.448, 4.926, 12.491], [5.306, 12.018, 12.431], [5.316, 3.062, 12.557], [1.126, 10.168, 12.568], [3.92, 5.368, 12.733], [-0.308, 12.478, 12.625], [6.663, 0.738, 12.692], [2.504, 7.852, 12.651], [1.538, 0.243, 12.84], [5.604, 7.428, 12.842], [0.305, 2.636, 12.796], [4.243, 9.714, 12.769], [6.978, 4.966, 12.907], [2.883, 12.038, 12.934], [6.919, 7.005, 14.787], [4.991, 19.255, 14.791], [6.932, 11.024, 14.214], [5.668, 9.05, 14.934], [4.08, 7.132, 14.558], [10.516, 19.319, 14.81], [7.582, 15.239, 14.856], [6.018, 13.237, 14.638], [4.514, 11.221, 14.944], [2.922, 9.153, 14.955], [9.572, 7.193, 14.729], [8.029, 19.331, 14.748], [6.428, 17.375, 14.902], [4.908, 15.321, 14.718], [3.365, 13.321, 14.867], [9.993, 11.226, 14.934], [8.321, 9.179, 14.891], [3.56, 17.24, 14.835], [10.213, 15.272, 14.772], [8.569, 13.088, 14.795], [9.119, 17.305, 15.109], [8.253, 7.513, 16.863], [6.461, 19.698, 16.837], [8.477, 11.567, 16.831], [7.031, 9.533, 16.931], [5.53, 7.501, 16.86], [3.765, 19.748, 16.882], [8.893, 15.659, 16.936], [7.35, 13.651, 16.881], [5.944, 11.602, 16.837], [4.357, 9.58, 16.938], [2.841, 7.535, 16.857], [9.181, 19.707, 16.891], [7.661, 17.696, 16.978], [6.162, 15.678, 16.888], [4.731, 13.625, 16.862], [3.184, 11.637, 16.961], [9.732, 9.582, 16.948], [4.944, 17.688, 16.89], [3.456, 15.607, 16.842], [9.995, 13.586, 16.843], [10.465, 17.71, 16.987], [9.613, 8.005, 18.944], [8.112, 5.975, 18.944], [9.912, 12.065, 18.944], [8.411, 10.035, 18.944], [6.911, 8.005, 18.944], [5.411, 5.975, 18.944], [10.211, 16.125, 18.944], [8.71, 14.095, 18.944], [7.21, 12.065, 18.944], [5.71, 10.035, 18.944], [4.209, 8.005, 18.944], [2.709, 5.975, 18.944], [9.01, 18.155, 18.944], [7.509, 16.125, 18.944], [6.009, 14.095, 18.944], [4.508, 12.065, 18.944], [3.008, 10.035, 18.944], [6.308, 18.155, 18.944], [4.807, 16.125, 18.944], [3.307, 14.095, 18.944], [3.606, 18.155, 18.944], [6.811, 6.651, 21.0], [5.007, 18.831, 21.0], [7.11, 10.711, 21.0], [5.61, 8.681, 21.0], [4.11, 6.651, 21.0], [10.41, 18.831, 21.0], [7.409, 14.771, 21.0], [5.909, 12.741, 21.0], [4.409, 10.711, 21.0], [2.908, 8.681, 21.0], [9.513, 6.651, 21.0], [7.708, 18.831, 21.0], [6.208, 16.801, 21.0], [4.708, 14.771, 21.0], [3.207, 12.741, 21.0], [9.812, 10.711, 21.0], [8.312, 8.681, 21.0], [3.506, 16.801, 21.0], [10.111, 14.771, 21.0], [8.611, 12.741, 21.0], [8.91, 16.801, 21.0]]}, "structure_relaxed_by_DFT": {"cell_angstrom": [[8.105, 0.0, 0.0], [-0.304, 14.21, 0.0], [0.0, 0.0, 26.5]], "elements": ["Si", "Si", "Ta", "Ta", "Si", "Si", "Ta", "Ta", "Si", "Si", "Si", "Si", "Si", "Si", "Ta", "Ta", "Si", "Si", "Si", "Si", "Ta", "Ta", "Si", "Si", "Ta", "Ta", "Si", "Si", "Si", "Si", "Si", "Si", "Ta", "Ta", "Si", "Si", "Si", "Si", "Ta", "Ta", "Si", "Si", "Ta", "Ta", "Si", "Si", "Si", "Si", "Si", "Si", "Ta", "Ta", "Si", "Si", "Si", "Si", "Ta", "Ta", "Si", "Si", "Ta", "Ta", "Si", "Si", "Si", "Si", "Si", "Si", "Ta", "Ta", "Si", "Si", "Cu", "Cu", "Cu", "Cu", "Cu", "Cu", "Cu", "Cu", "Cu", "Cu", "Cu", "Cu", "Cu", "Cu", "Cu", "Cu", "Cu", "Cu", "Cu", "Cu", "Cu", "Cu", "Cu", "Cu", "Cu", "Cu", "Cu", "Cu", "Cu", "Cu", "Cu", "Cu", "Cu", "Cu", "Cu", "Cu", "Cu", "Cu", "Cu", "Cu", "Cu", "Cu", "Cu", "Cu", "Cu", "Cu", "Cu", "Cu", "Cu", "Cu", "Cu", "Cu", "Cu", "Cu", "Cu", "Cu", "Cu", "Cu", "Cu", "Cu", "Cu", "Cu", "Cu", "Cu", "Cu", "Cu", "Cu", "Cu", "Cu", "Cu", "Cu", "Cu", "Cu", "Cu", "Cu", "Cu", "Cu", "Cu", "Cu", "Cu", "Cu", "Cu", "Cu", "Cu"], "positions_angstrom": [[6.675, 4.74, 5.5], [2.47, 11.846, 5.5], [0.03, 2.428, 5.718], [3.931, 9.533, 5.718], [1.453, 0.162, 5.658], [5.353, 7.267, 5.658], [1.06, 5.326, 5.982], [4.961, 12.43, 5.982], [3.996, 0.518, 5.812], [7.897, 7.623, 5.812], [2.499, 3.129, 5.872], [6.399, 10.234, 5.872], [5.675, 2.537, 6.167], [1.47, 9.642, 6.167], [4.274, 4.926, 6.389], [0.069, 12.031, 6.389], [7.098, 0.098, 6.205], [2.894, 7.203, 6.205], [1.434, 1.582, 7.733], [5.334, 8.687, 7.733], [6.715, 6.362, 7.795], [2.51, 13.466, 7.795], [-0.016, 4.035, 7.862], [3.884, 11.14, 7.862], [3.928, 2.273, 8.046], [7.829, 9.378, 8.046], [1.133, 6.946, 8.087], [5.033, 14.051, 8.087], [2.431, 4.708, 8.165], [6.332, 11.813, 8.165], [4.202, 6.522, 8.469], [-0.003, 13.627, 8.469], [7.039, 1.767, 8.523], [2.834, 8.872, 8.523], [5.671, 4.117, 8.577], [1.466, 11.222, 8.577], [0.014, 5.588, 9.99], [3.915, 12.694, 9.984], [1.425, 3.258, 10.092], [5.33, 10.352, 10.08], [2.84, 0.925, 10.071], [6.749, 8.017, 10.059], [2.473, 6.206, 10.482], [6.371, 13.32, 10.481], [3.926, 3.809, 10.444], [7.839, 10.901, 10.417], [5.249, 1.565, 10.382], [1.056, 8.671, 10.381], [7.013, 3.408, 10.656], [2.812, 10.507, 10.655], [5.636, 5.742, 10.76], [1.44, 12.844, 10.754], [0.364, 0.968, 10.775], [4.276, 8.055, 10.778], [2.86, 2.398, 12.375], [6.789, 9.516, 12.342], [4.206, 0.103, 12.233], [0.026, 7.217, 12.226], [1.441, 4.937, 12.555], [5.314, 12.005, 12.484], [5.355, 3.077, 12.566], [1.158, 10.185, 12.584], [3.938, 5.408, 12.758], [-0.314, 12.51, 12.646], [6.662, 0.75, 12.719], [2.495, 7.838, 12.699], [1.596, 0.266, 12.839], [5.597, 7.435, 12.855], [0.308, 2.641, 12.813], [4.224, 9.714, 12.78], [6.998, 4.981, 12.953], [2.892, 12.048, 12.95], [6.888, 6.984, 14.798], [4.973, 19.218, 14.775], [7.038, 11.068, 14.312], [5.693, 9.08, 14.911], [4.11, 7.134, 14.622], [10.498, 19.307, 14.791], [7.567, 15.235, 14.853], [6.005, 13.232, 14.648], [4.533, 11.231, 14.926], [2.901, 9.145, 14.937], [9.565, 7.16, 14.745], [8.0, 19.324, 14.828], [6.441, 17.374, 14.923], [4.913, 15.327, 14.709], [3.346, 13.336, 14.876], [10.006, 11.227, 14.944], [8.326, 9.139, 14.872], [3.522, 17.216, 14.771], [10.171, 15.264, 14.818], [8.611, 13.119, 14.79], [9.095, 17.304, 15.108], [8.239, 7.496, 16.855], [6.421, 19.684, 16.834], [8.46, 11.563, 16.807], [7.037, 9.528, 16.913], [5.525, 7.509, 16.847], [3.759, 19.744, 16.864], [8.872, 15.654, 16.929], [7.336, 13.64, 16.87], [5.926, 11.588, 16.844], [4.342, 9.568, 16.908], [2.834, 7.538, 16.859], [9.203, 19.709, 16.899], [7.661, 17.711, 16.979], [6.161, 15.677, 16.878], [4.731, 13.619, 16.846], [3.194, 11.638, 16.948], [9.716, 9.578, 16.928], [4.908, 17.665, 16.855], [3.459, 15.596, 16.832], [9.982, 13.579, 16.849], [10.464, 17.695, 16.967], [9.604, 8.006, 18.926], [8.104, 5.976, 18.926], [9.904, 12.066, 18.926], [8.403, 10.036, 18.926], [6.903, 8.006, 18.926], [5.402, 5.976, 18.926], [10.203, 16.126, 18.926], [8.702, 14.096, 18.926], [7.202, 12.066, 18.926], [5.701, 10.036, 18.926], [4.201, 8.006, 18.926], [2.7, 5.976, 18.926], [9.001, 18.156, 18.926], [7.501, 16.126, 18.926], [6.0, 14.096, 18.926], [4.5, 12.066, 18.926], [3.0, 10.036, 18.926], [6.3, 18.156, 18.926], [4.799, 16.126, 18.926], [3.299, 14.096, 18.926], [3.598, 18.156, 18.926], [6.803, 6.653, 20.982], [4.998, 18.833, 20.982], [7.102, 10.713, 20.982], [5.602, 8.683, 20.982], [4.101, 6.653, 20.982], [10.402, 18.833, 20.982], [7.401, 14.773, 20.982], [5.901, 12.743, 20.982], [4.4, 10.713, 20.982], [2.9, 8.683, 20.982], [9.505, 6.653, 20.982], [7.7, 18.833, 20.982], [6.2, 16.803, 20.982], [4.699, 14.773, 20.982], [3.199, 12.743, 20.982], [9.804, 10.713, 20.982], [8.303, 8.683, 20.982], [3.498, 16.803, 20.982], [10.103, 14.773, 20.982], [8.602, 12.743, 20.982], [8.902, 16.803, 20.982]]}, "run_times": ["search of a film's placings with PET-MAD (156 atoms): 139 s on 16 vCPUs (AMD EPYC).", "r²SCAN+rVV10 relaxation of a slab, 5 runs (72 to 156 atoms): 74 to 574 s each on 16 vCPUs (Intel Xeon)."]}